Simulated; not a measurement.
{"formula": "C10H19N2O5P", "space_group": "P-1", "property": "Bader charges", "method": {"name": "r²SCAN+rVV10, with Bader's analysis of the density", "program": "our DFT code", "known_error": "In our tests on over 100 crystals, our DFT code's and VASP's mean charges of an element differed by 0.01 e in the median, and by about 0.3 e at most, in perchlorates, where our DFT code's match a calculation with all the electrons."}, "notes": ["Sites are numbered by element in the order of the structure's list, and are given only where an element's atoms differ by 0.05 e or more.", "A Bader charge is not an oxidation state: in a salt it's usually smaller, and in an alloy it also counts how the atoms share the space.", "Our own script averages the atoms' charges, and gives any maximum of the density on a bond between two like atoms of a non-metal or metalloid to those atoms.", "The remaining notes are on the crystal's structure and ground state.", "In a crystal of molecules, the gap in r²SCAN+rVV10 was typically 35 to 45% narrower than by G₀W₀ in our tests."], "caution": "The crystal's structure or ground state is in some doubt; see the notes after the results.", "values": {"mean_charges_e": {"C": 0.27, "H": 0.17, "P": 3.87, "O": -1.44, "N": -1.32}, "charges_of_unlike_sites_e": {"C1": 0.4, "C2": -0.03, "C3": -0.04, "C4": 1.94, "C5": 0.39, "C6": 0.36, "C7": -0.09, "C8": -0.09, "C9": -0.08, "C10": -0.08, "H1": 0.05, "H2": 0.66, "H3": 0.06, "H4": 0.08, "H5": 0.53, "H6": 0.12, "H7": 0.06, "H8": 0.55, "H9": 0.06, "H10": 0.03, "H11": 0.04, "H12": 0.04, "H13": 0.05, "H14": 0.06, "H15": 0.06, "H16": 0.02, "H17": 0.07, "H18": 0.07, "H19": 0.67, "O1": -1.55, "O2": -1.48, "O3": -1.13, "O4": -1.54, "O5": -1.49}, "mean_basin_volumes_Å3": {"C": 8.6, "H": 5.3, "P": 2.9, "O": 16.7, "N": 14.5}}, "structure": {"cell": {"a": 8.541, "b": 8.64, "c": 9.602, "alpha": 98.88, "beta": 103.17, "gamma": 113.9}, "sites": [["C", "2i", 0.048, 0.1902, 0.4011], ["C", "2i", 0.0802, 0.7304, 0.6228], ["C", "2i", 0.1819, 0.2699, 0.5575], ["C", "2i", 0.1864, 0.0966, 0.2304], ["C", "2i", 0.2766, 0.8865, 0.228], ["C", "2i", 0.275, 0.938, 0.0837], ["C", "2i", 0.2394, 0.7997, 0.5682], ["C", "2i", 0.2667, 0.8392, 0.7326], ["C", "2i", 0.347, 0.4438, 0.5997], ["C", "2i", 0.3655, 0.2772, 0.5952], ["H", "2i", 0.0319, 0.9514, 0.6157], ["H", "2i", 0.0089, 0.5077, 0.8696], ["H", "2i", 0.0179, 0.5904, 0.614], ["H", "2i", 0.1154, 0.2479, 0.6414], ["H", "2i", 0.1397, 0.3052, 0.2295], ["H", "2i", 0.21, 0.7464, 0.216], ["H", "2i", 0.161, 0.8381, -0.0113], ["H", "2i", 0.2617, 0.1833, 0.0532], ["H", "2i", 0.2544, 0.9067, 0.5181], ["H", "2i", 0.3011, 0.9731, 0.7896], ["H", "2i", 0.375, 0.5041, 0.5116], ["H", "2i", 0.2801, 0.7066, 0.5194], ["H", "2i", 0.385, 0.5343, 0.7072], ["H", "2i", 0.3243, 0.7722, 0.7978], ["H", "2i", 0.4128, 0.9491, 0.3083], ["H", "2i", 0.4069, 0.2317, 0.5051], ["H", "2i", 0.4003, 0.9648, 0.06], ["H", "2i", 0.4178, 0.2549, 0.6997], ["H", "2i", 0.5212, 0.6526, 0.0474], ["P", "2i", 0.2326, 0.4658, -0.0086], ["O", "2i", 0.1443, 0.443, 0.1123], ["O", "2i", 0.0993, 0.4679, 0.8492], ["O", "2i", 0.1734, 0.9644, 0.2885], ["O", "2i", 0.2884, 0.3252, 0.9465], ["O", "2i", 0.4021, 0.6539, 0.0426], ["N", "2i", 0.1343, 0.2097, 0.2841], ["N", "2i", 0.2551, 0.0984, 0.1199]], "relaxed_in": "r²SCAN+rVV10", "starting_structure": "a measured one from the Crystallography Open Database"}, "ground_state": {"method": "r²SCAN+rVV10", "program": "our DFT code", "energy_above_hull_meV_per_atom": 175, "magnetic_order": "none"}, "notes_on_the_results": {"notes": ["The remaining notes are on the crystal's structure and ground state.", "The crystal's relaxation moved far from the starting structure.", "Its volume ends 10% smaller than in the measured structure from which it began. The calculation leaves out thermal and zero-point expansion."]}, "run_times": {"this_property": ["Our DFT code, r²SCAN+rVV10 single point with Bader charges (74 atoms, 72 k-points): 40 s on 16 vCPUs (AMD EPYC)."]}}